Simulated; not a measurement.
{"formula": "(O2)Zn2F6", "space_group": "P2/c", "property": "orbital make-up of the electronic states", "method": {"name": "r²SCAN+rVV10, with Löwdin's projections of the states", "program": "our DFT code", "known_error": "In our tests on 61 crystals, our DFT code and VASP agreed within 0.05 eV on a centre and 1 point on a share nine times in ten, but another choice of orbitals often changes a share by 10 to 60% of itself, and typically moves a centre by 0.1 eV, or by 0.3 for an early metal's d and 0.7 for a metal's p."}, "notes": ["Our DFT code projects the states on free atoms' orbitals, made orthogonal by Löwdin's method, and our own script averages over energy, so counts and shares are approximate.", "A shell's centre is the mean energy of the middle 80% of its filled states, over all its element's atoms, and its marks are the means around their 10% and 90% points. Its count includes its share of the bonds, so a formally empty shell has one too.", "What a shell has below the lowest energy that is counted, as in the 2s bands of N, O and F, is left out, so its count can be short.", "In our tests against measurement (in arXiv:1505.05245 and arXiv:2007.11150), r²SCAN put the d states of Zn and Cd 1.6 to 3.2 eV too high.", "Energies are from the Fermi level, and states are counted down to −12 eV, or −17 for Zn 3d. A shell may have gaps between its marks, so its centre is a mean and needn't be a level. Weight in a distant band can pull a mark far out, and the centre too.", "Densities of states are of both spins, and are converged to about 5%, except beside narrow peaks and in dips. Those at the Fermi level are averaged over about 0.1 eV, so beside a steep edge they take in its tail.", "The rest of the states lies in shells that aren't named, such as most elements' outer s, or in no orbital, as between the atoms. Most metals' empty p shells aren't projected on, so their neighbours' counts and shares take in part of that weight.", "The remaining notes are on the crystal's structure and ground state.", "r²SCAN+rVV10 can give a metal moments that are too large, or that the real one lacks, and can choose the wrong order."], "caution": "The crystal's structure or ground state is in some doubt; see the notes after the results.", "values": {"filled_shells": {"Zn 3d": {"electrons_per_atom": 9.8, "centre_eV": -4.12, "lower_mark_eV": -5.4, "upper_mark_eV": -1.5}, "O 2p": {"electrons_per_atom": 3.4, "centre_eV": -7.02, "lower_mark_eV": -9.0, "upper_mark_eV": -1.1}, "F 2p": {"electrons_per_atom": 5.6, "centre_eV": -2.39, "lower_mark_eV": -5.1, "upper_mark_eV": -0.9}}, "states_at_the_fermi_level_per_eV_per_atom": 0.13, "mean_states_per_eV_per_atom_in_ranges_from_the_fermi_level": {"−1.5 to 0 eV": 0.89, "−0.3 to 0 eV": 0.22, "0 to 0.3 eV": 0.23, "0 to 1.5 eV": 0.18}, "shares_at_the_fermi_level_percent": {"F 2p": 68, "Zn 3d": 28, "O 2p": 3, "the rest": 1}, "states_at_the_fermi_level_per_eV_per_atom_of_its_element": {"Zn 3d": 0.19, "O 2p": 0.018, "F 2p": 0.15}}, "structure": {"cell": {"a": 4.071, "b": 8.483, "c": 8.826, "beta": 115.83}, "sites": [["Zn", "4g", 0.1102, 0.1466, 0.1028], ["O", "4g", 0.1332, 0.3798, 0.8108], ["F", "4g", 0.0534, 0.3566, 0.0339], ["F", "4g", 0.1313, 0.0805, 0.628], ["F", "4g", 0.3457, 0.1626, 0.351]], "relaxed_in": "r²SCAN+rVV10", "starting_structure": "a calculated one from the Alexandria database"}, "ground_state": {"method": "r²SCAN+rVV10", "program": "our DFT code", "energy_above_hull_meV_per_atom": 97, "magnetic_order": "ferrimagnetic", "kind_of_order_is_decided_in_this_method": false}, "notes_on_the_results": {"notes": ["Within 1.5 eV of the Fermi level the density of states, per eV and atom and averaged over about 0.1 eV, is highest (1.68) at −1.35 eV. It stays above half of that from −2.08 to −0.98 eV, which reaches beyond those 1.5 eV. Unaveraged, it is under 0.002, as in a gap or a very light band, from about +0.72 to +1.27 eV.", "The remaining notes are on the crystal's structure and ground state.", "The magnetic order is undecided, since the lowest states are too close to rank with confidence.", "The crystal's O₂ or O₃ groups have unpaired electrons, which r²SCAN+rVV10 spreads into a band. The superoxides of K, Rb and Cs are really insulators (Kováčik et al., 2012, arXiv:1206.1423), and this crystal may well be one too."]}, "run_times": {"this_property": ["Our DFT code, r²SCAN+rVV10 single point with density of states (20 atoms, 225 k-points, 1,152-point k-mesh for the density of states, spin-polarised): 2.4 min on 16 vCPUs (AMD EPYC)."]}}